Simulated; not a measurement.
{"formula": "KMnF3", "space_group": "Pm-3m", "property": "the thermal expansion, the Grüneisen parameter, and the volume and bulk modulus when warm", "method": {"name": "quasi-harmonic phonons, starting from the crystal as relaxed in r²SCAN+U (U = 1.7 eV on Mn)", "program": "The DFT code; the learned potential PET-OMat; the learned potential PET-MAD", "settings": {"functional": "PBEsol", "axes": false}, "run_in": "PBEsol", "in_general": "Phonons at a few wavevectors are calculated with the crystal pulled and pushed, after relaxing it in the chosen functional. Grüneisen's relation gives the expansion, at the volume of 0 K. Further anharmonicity and magnetic disorder are left out. For 50 simple crystals at 300 K, PBEsol and r²SCAN were typically 5–10% off measurement, and one time in ten a quarter off (Adachi, 2009; Corruccini and Gniewek, 1961; others). The DFT code gives the forces and stresses. Our own scripts take the compliance and the phonons by finite differences, and sum over the modes. Learned potentials, on structures that they relaxed, usually guide the choice of wavevectors and swelling."}, "structure": {"cell": {"a": 4.197}, "sites": [["K", "1a", 0, 0, 0], ["Mn", "1b", 0.5, 0.5, 0.5], ["F", "3c", 0, 0.5, 0.5]], "relaxed_in": "r²SCAN+U (U = 1.7 eV on Mn)", "starting_structure": "a measured one from the Crystallography Open Database"}, "values": {"mean_linear_thermal_expansion_at_300_K_by_PBEsol_in_10⁻⁶/K": null, "mean_linear_thermal_expansion_from_300_to_1000_K_by_PBEsol_in_10⁻⁶/K": null, "mean_Grüneisen_parameter_at_300_K_by_PBEsol": null, "thermal_pressure_coefficient_at_300_K_by_PBEsol_in_MPa/K": null, "Reuss_bulk_modulus_at_300_K_by_PBEsol_in_GPa": null, "heat_capacity_at_constant_pressure_at_300_K_by_PBEsol_in_J/(K·mol_of_atoms)": null, "volume_at_300_K_with_vibrations_by_PBEsol_in_Å³_per_atom": null, "mean_linear_thermal_expansion_at_300_K_in_the_full_quasi-harmonic_approximation_by_PBEsol_in_10⁻⁶/K": null, "share_of_the_positive_part_of_the_expansion_at_300_K_that_modes_with_a_negative_Grüneisen_parameter_cancel_by_PBEsol_in_%": null}, "notes_on_the_results": {"notes": ["Thermal expansion, quasi-harmonic to first order, in the DFT code with PBEsol, after relaxing the crystal again in that method, to 14.44 Å³ per atom. Its largest moment there is 4.06 μB, where r²SCAN+U gave 4.23. The expansion isn't settled, since in the learned potential PET-OMat, which relaxes the structure in place of DFT, the crystal has an imaginary mode of 57i cm⁻¹ at rest or under a slight strain, and in DFT too a frozen phonon at q = (1/2, 1/2, 1/2) that moves F the furthest lowers its energy, by 1.1 meV per atom with nothing relaxed. In a magnet that may only mean that small shifts of the atoms put the electrons in another state, or in a metal that the functional overstates the moments. Here q is in the reciprocal axes of the conventional cell."]}, "run_times": {"this_calculation": ["PBEsol single point, 10 runs (spin-polarised): from 3 s (10 atoms, 4×4×4 k-mesh) to 15 s (40 atoms, 16 k-points) on 4 vCPUs (AMD EPYC), summing to 98 s.", "PBEsol relaxation (10 atoms, 4×4×4 k-mesh, spin-polarised, 5 steps): 5 s on 4 vCPUs (AMD EPYC).", "The learned potential PET-OMat, relaxation, and quasi-harmonic phonons in supercells (5-atom unit cell): 31 s on 4 vCPUs (AMD EPYC).", "The learned potential PET-OMat, search for soft phonons and shears in small supercells, with nothing relaxed (10-atom unit cell, 13 irreducible q-points): 33 s on 4 vCPUs (AMD EPYC).", "The learned potential PET-MAD, search for soft phonons and shears in small supercells, with nothing relaxed (10-atom unit cell, 13 irreducible q-points): 39 s on 4 vCPUs (AMD EPYC).", "Together these used 14 vCPU-minutes."]}}